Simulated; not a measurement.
{"material": "amorphous Si₈₀B₂₀ oxynitride with 53% N", "nominal_atomic_percent": {"B": 7.99, "N": 31.82, "O": 28.21, "Si": 31.97}, "how_its_cells_were_made": "The learned potential PET-MAD-S 1.6 cooled 6 melts of about 100 atoms (starting temperature 4000 to 4300 K) at 110 to 120 K/ps, with its pressure corrected to DFT's, to 45% of their starting temperature, and then to 300 K in a few ps. VASP, in r²SCAN+rVV10 without spin, then relaxed each glass's atoms and volume at 0 K. Springs kept the hot anions from pairing. So fast a quench leaves more disorder than a real glass has, and the composition may really crystallise or unmix.", "caution": "Some of these results are doubtful; see the notes after them.", "cell": "Number 2 of 6. One cell's values scatter about the glass's.", "atoms_in_the_cell": {"B": 8, "N": 32, "O": 28, "Si": 32}, "structure": {"method": "A learned potential's quench, last relaxed in r²SCAN+rVV10 by our DFT code.", "cubic_cell_side_angstrom": 10.46, "positions_angstrom": {"B": [[2.49, 5.8, 9.45], [9.53, 1.29, 4.51], [10.2, 7.08, 6.79], [8.4, 9.35, 3.8], [4.36, 7.43, 4.99], [8.18, 2.0, 5.69], [1.78, 3.27, 7.29], [8.81, 8.31, 8.23]], "N": [[7.33, 4.86, 7.83], [1.69, 9.03, 4.34], [8.65, 2.63, 4.47], [7.14, 1.42, 1.6], [3.03, 2.39, 5.28], [7.95, 3.5, 10.41], [0.93, 6.64, 3.19], [4.59, 5.46, 1.75], [0.66, 2.75, 6.56], [0.29, 3.67, 9.71], [0.63, 9.48, 2.15], [7.62, 8.35, 8.68], [2.82, 0.89, 3.12], [3.06, 4.62, 10.05], [8.44, 9.83, 1.01], [9.12, 0.93, 5.94], [10.04, 8.23, 7.64], [3.15, 6.45, 8.34], [4.98, 8.79, 8.14], [3.43, 7.39, 6.04], [2.19, 8.93, 7.57], [6.69, 3.94, 2.72], [5.43, 9.63, 1.74], [0.52, 1.25, 4.26], [2.47, 4.45, 6.56], [9.3, 5.23, 3.4], [1.45, 3.59, 3.42], [7.06, 2.2, 6.56], [9.1, 8.22, 4.0], [7.19, 4.77, 5.34], [6.11, 5.55, 10.21], [4.91, 7.86, 3.94]], "O": [[6.67, 9.92, 6.55], [9.21, 1.87, 8.6], [4.99, 3.74, 6.83], [0.44, 4.92, 1.32], [9.14, 6.37, 6.4], [8.97, 0.33, 3.44], [3.49, 10.2, 5.65], [4.87, 0.96, 7.77], [9.75, 1.77, 0.97], [5.32, 1.17, 4.96], [2.29, 2.7, 8.44], [2.21, 2.4, 0.85], [4.1, 3.06, 2.65], [4.43, 4.74, 4.51], [5.34, 3.09, 0.39], [3.69, 10.02, 10.11], [0.96, 6.64, 6.42], [4.67, 7.66, 0.22], [0.3, 9.11, 9.97], [1.17, 6.18, 9.63], [6.68, 7.33, 2.03], [2.93, 8.36, 1.88], [7.04, 9.5, 3.76], [9.6, 7.41, 1.41], [0.56, 0.33, 7.88], [6.57, 7.23, 6.48], [6.23, 0.13, 9.79], [8.99, 5.8, 9.77]], "Si": [[6.73, 10.37, 0.85], [6.8, 3.02, 1.19], [8.01, 4.16, 3.92], [0.53, 4.97, 2.93], [9.41, 2.63, 10.03], [9.61, 6.97, 3.08], [7.6, 5.96, 6.49], [3.82, 3.81, 5.73], [1.61, 8.14, 2.85], [6.6, 3.8, 6.68], [6.52, 8.56, 7.43], [0.73, 9.29, 8.39], [6.03, 8.56, 2.95], [8.71, 0.85, 1.84], [3.58, 7.98, 7.86], [4.06, 9.0, 0.91], [2.46, 8.99, 5.82], [3.73, 1.0, 4.63], [5.0, 4.37, 2.99], [1.96, 3.27, 9.95], [1.32, 2.62, 4.91], [10.44, 5.26, 10.29], [10.08, 1.47, 7.24], [9.94, 8.95, 0.96], [7.57, 4.96, 9.52], [2.4, 6.08, 6.82], [2.59, 2.52, 2.45], [4.68, 4.57, 0.22], [4.87, 10.31, 8.97], [1.31, 0.02, 3.41], [5.65, 6.61, 1.01], [5.94, 0.91, 6.49]]}}, "density": {"method": "The volume that VASP's r²SCAN+rVV10 gave after the learned potential's quench.", "known_error": "It was 4% from the measured density (root mean square) in 45 oxide glasses and dense films.", "g_per_cm3": 2.73}, "thermal_conductivity": {"method": "Calculated by the harmonic theory of Allen and Feldman, in r²SCAN+rVV10 without spin, by our plane-wave PAW DFT code. That relaxed the cell's atoms again at its volume, to 0.003 eV/Å, and found its force constants by perturbation theory, at 500 eV and Γ. They were interpolated to 4×4×4 wavevectors, with the long-ranged forces of the Born charges. A mode's diffusivity sums its couplings to the others by the heat flux, and we gave that sum's delta function a Gaussian's standard deviation of 1.8 meV, which is four spacings of the lower half of the modes. The modes have Bose–Einstein statistics, and the structure is frozen at every temperature. Anharmonicity, the long free paths of sound waves, any electrons' heat and a film's interfaces are left out.", "known_error": "It usually reads low, and it failed its check on films. For about 55 bulk oxide glasses at room temperature, it gave a median 0.8 of the measured value, and 0.65 to 1.1 for eight in ten. About a quarter of those were measured as diffusivities, which we multiplied by our own heat capacities. For 19 oxide and nitride films the median was 0.8 too, but that range was 0.5 to 1.6, and it predicted the changes between one laboratory's films no better than assuming none. In–Zn and In–Ga–Zn oxides read 0.45 to 0.75, and no oxide of Hf or Zr could be checked. Other temperatures are nearly unchecked, and the cold values can be much lower still, as Si₃N₄'s was at 100 K.", "cautions": ["Some of these results are doubtful; see the notes after them."], "at_300_k_w_per_m_k": 1.12, "along_x_y_and_z_at_300_k_w_per_m_k": [1.21, 1.09, 1.07], "by_temperature_w_per_m_k": {"100 K": 0.449, "150 K": 0.69, "200 K": 0.876, "250 K": 1.02, "300 K": 1.12, "400 K": 1.27, "500 K": 1.37, "600 K": 1.42}, "notes_on_the_results": {"cautions": ["In this cell, halving or doubling the Gaussian changes the value at 100 K by 11%."]}}, "dielectric_response": {"method": "Perturbation theory in r²SCAN+rVV10 by our DFT code, on a shifted 2×2×2 mesh, with the ions' part from the harmonic modes at Γ. One soft mode can dominate that part in a cell.", "known_error": "These weren't themselves checked against measurements. In 356 oxide cells both constants were a median 2% above those of a method in VASP, whose static constant erred by about 25% against measured oxides. That one was 1.6 to 1.8 times too high for five of nine films with much La or Zr, and only 0.4 to 0.6 of the four highest measured constants, those of Nb₂O₅, SrTa₂O₆, LaLuO₃ and a bismuth borate.", "electronic_dielectric_constant": 3.2, "static_dielectric_constant": 6.16, "mean_born_charges_e": {"B": 2.05, "N": -2.17, "O": -1.87, "Si": 3.29}}, "notes_on_the_results": {"caution": ["In this cell, as last relaxed in r²SCAN+rVV10 by our DFT code, boron has only two neighbours within 2 Å at 2 of 8 sites. The learned potential's fast quench often leaves such atoms, which a real glass needn't have. In r²SCAN+rVV10, cells with them typically have a harmonic mode at 1,800 to 2,100 cm⁻¹, which cells without them lack."]}, "run_times": ["r²SCAN+rVV10 relaxation, perturbation theory with a field and Allen–Feldman sums in our DFT code (100 atoms): 353 s on 16 vCPUs (AMD EPYC)."]}